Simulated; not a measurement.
{"step": "CH3CH2I* → CH2CH2I* + H*", "covered_by": "I*, 5 in the cell, or 4.9 a nm²", "face": "Ru(0001)", "about": "Part of a network of reactions for the thermal atomic layer deposition of Ru on itself. The slab was cut from the crystal at rev-vdW-DF2's lattice (a = 2.711, c = 4.276 Å), and is 6.4 Å thick, with its lowest 50% of atoms held. In rev-vdW-DF2's tests of this slab with Cl, CO and an adatom, a finer k-mesh than the energies' moved an energy of adsorption by up to 0.01 eV (0.5%), a wider cell (where the site was the same) by 0.01 eV (0.6%), and more held layers by 0.07 eV (3.3%), where the percentages are of those energies' mean size.", "method": "Plane-wave PAW DFT in our DFT code. rev-vdW-DF2 made the structures and vibrations, from starts that learned potentials proposed, and r²SCAN+rVV10, optB88-vdW and RPBE are single points on those structures. optB88-vdW is close kin to rev-vdW-DF2, so their agreement shows little. RPBE has no dispersion, so it binds large fragments too weakly, to the slab and to each other. A star marks what is adsorbed. Energies are electronic, with no zero-point energy unless they say so. PET-MAD ran with D3 dispersion. The slab is Ru64, with its lowest 32 atoms held, in a cell of 1.02 nm² by 25 Å, with a dipole correction. Its k-mesh is 2×2 shifted for structures and 3×3 shifted for energies, which are extrapolated from a Gaussian smearing of 0.2 eV. Each energy had a search for lower electronic states. rev-vdW-DF2's also tested for a magnet, and the other methods have spin only where it found one. In a bond or a structure the slab's atoms are marked (s) and the layer's (l), and z is from the slab's highest atom under the layer alone. Atoms count as bonded within 1.22 times the sum of their covalent radii plus 0.1 Å, and hollows of different stacking aren't told apart. Wavenumbers are with the slab held still, so by the reduced mass the stretch of a bond to one of its atoms is too low, by up to about half where that atom is much the lighter. The layer is held still too, so the stretch of a heavy atom's bond to one of its light atoms can be several times too low. The layer's copies are spectators, and whatever the equation names is added to them. Every structure has that same count, which stay whole on the slab but are arranged anew, and its energy is taken against the layer alone, as its own search arranged it, which needn't be the lowest way. What is added can squeeze the spectators into the rest of a small cell, which can cost more than on a wide face at this coverage. Only a metal atom that is added, bare or in a complex, may bond to spectators, and not if one of its ligands is their like. Any other bond to one counts as another species, and so as another step. Whether such a layer would form, or last at a process's temperature, isn't tested here. Each reactant and product is at its lowest found, in a cell of its own with the whole layer.", "the_layer_alone_in_rev-vdW-DF2": {"copies_by_their_bonds": {"I to 3 Ru": 4, "I to 2 Ru": 1}}, "search": "The learned potential PET-MAD began 18 scans and 40 guesses with the bonds half made, tried tops in 112 further arrangements of the spectators, and refined the lowest. DFT tried 2 of its lowest paths, and a lower one may exist. Moves between sites, of the spectators too, are taken to be faster than the step.", "known_errors": ["Against 15 barriers of small molecules on Ru, Rh, Ir and NiAl, derived from measurements (three are those of functionals that match molecular beams, one of them RPBE), the mean absolute error was 0.41 eV (46% of the mean size) in rev-vdW-DF2, 0.50 (55%) in r²SCAN+rVV10, 0.35 (39%) in optB88-vdW and 0.16 (18%) in RPBE. On average rev-vdW-DF2 put the 7 from the gas 0.56 eV (77%) too low, the 5 splittings on the surface 0.29 eV (31%) too low and the 3 recombinations 0.28 eV (22%) too high. In rev-vdW-DF2, 29 differences between them of over 0.2 eV (0.87 on average) were 58% off, and 86% had the right sign. So rev-vdW-DF2 missed our pass mark (0.2 eV and 25%, with differences under 50% off and 85% right in sign). RPBE met it. Trends between faces are barely tested. No measured case had a halogen, a precursor or a large ligand, or was on Mo or a silicide.", "That check is of clean faces. Among spectators only two values were checked, water's binding among O on Ru and CO's barrier to burning among O on Rh (with 0.44 of a layer, against the measured 0.5), and the mean absolute error was 0.18 eV (20% of the mean size) in rev-vdW-DF2, 0.33 (37%) in r²SCAN+rVV10, 0.18 (21%) in optB88-vdW and 0.27 (30%) in RPBE. These are too few for a pass.", "A lower arrangement may exist. A fragment that is no step's reactant has seldom had such a start.", "Of 161 random states and tops on covered faces, a search twice as long from another seed found one lower by over 0.1 eV for 29 (18%), by 1.12 eV at most, and only a higher one for 25. It found one for 1 of the 2 that had none.", "In 14 random cases with no spin in the narrower cells, VASP's r²SCAN+rVV10 gave the saddles' heights over their two ends within 0.008 eV of this program's on average (1.0% of their mean size), and 0.04 eV at worst."], "outcome": "The top is a saddle that was converged on DFT's forces, with a negative curvature along its mode. DFT relaxations from its two sides gave the structures before and after it. Those could stop at 0.05 eV/Å, so either may be a shelf and no true minimum.", "top_above_the_reactants_eV": {"covered": {"rev-vdW-DF2": 1.06, "r²SCAN+rVV10": 1.08, "optB88-vdW": 1.18, "RPBE": 1.64, "range": "0.58 eV, 47% of their mean size (0.12 eV without RPBE)"}, "clean": {"rev-vdW-DF2": 0.1, "r²SCAN+rVV10": 0.13, "optB88-vdW": 0.11, "RPBE": 0.17}}, "top_above_the_free_molecule_eV": {"covered": {"rev-vdW-DF2": 0.34, "r²SCAN+rVV10": 0.2, "optB88-vdW": 0.42, "RPBE": 2.05, "range": "1.85 eV, 246% of their mean size (0.22 eV without RPBE)", "signs": "agree"}, "clean": {"rev-vdW-DF2": -1.33, "r²SCAN+rVV10": -1.51, "optB88-vdW": -1.28, "RPBE": -0.28}}, "top_above_the_products_eV": {"covered": {"rev-vdW-DF2": 0.57, "r²SCAN+rVV10": 0.59, "optB88-vdW": 0.59, "RPBE": 0.52, "range": "0.07 eV, 12% of their mean size (0.02 eV without RPBE)"}}, "reaction_energy_eV": {"covered": {"rev-vdW-DF2": 0.49, "r²SCAN+rVV10": 0.49, "optB88-vdW": 0.59, "RPBE": 1.12, "range": "0.63 eV, 94% of their mean size (0.10 eV without RPBE)", "signs": "agree"}}, "rise_of_the_top_from_the_clean_face_eV": {"rev-vdW-DF2": 1.67, "r²SCAN+rVV10": 1.71, "optB88-vdW": 1.7, "RPBE": 2.33, "range": "0.66 eV, 36% of their mean size (0.04 eV without RPBE)", "signs": "agree"}, "rates": {"about": "By transition-state theory, at kT/h over the highest in free energy of the top and the two sides, with no tunnelling, diffusion or count of equivalent paths. Where two fragments meet, a constant is per site, and is to be multiplied by both coverages. The adsorbate's atoms vibrate harmonically on a rigid slab, with imaginary modes and those under 50 cm⁻¹ raised to that, which understates the entropy of what is loosely bound. They leave out the layer's own vibrations and the entropy of its arrangements.", "°C": [200, 300, 400], "forward": {"rev-vdW-DF2_zero_point_change_to_the_top_eV": -0.18, "rev-vdW-DF2_prefactor_over_the_top_at_300_°C_per_s": "1.3e+12", "log10_rate_constant_per_s": {"rev-vdW-DF2": [2.7, 4.4, 5.6], "r²SCAN+rVV10": [2.5, 4.2, 5.4], "optB88-vdW": [1.4, 3.3, 4.7], "RPBE": [-3.4, -0.7, 1.3], "range": [6.1, 5.1, 4.3], "range_without_RPBE": [1.3, 1.1, 0.9]}}, "backward": {"rev-vdW-DF2_zero_point_change_to_the_top_eV": -0.02, "rev-vdW-DF2_prefactor_over_the_top_at_300_°C_per_s": "7.8e+12", "log10_rate_constant_per_s": {"rev-vdW-DF2": [7.0, 8.1, 8.8], "r²SCAN+rVV10": [6.7, 7.9, 8.6], "optB88-vdW": [6.8, 7.9, 8.7], "RPBE": [7.6, 8.5, 9.2], "range": [0.9, 0.6, 0.6], "range_without_RPBE": [0.3, 0.2, 0.2]}}, "from_the_gas": {"about": "Of an ideal gas that is trapped at every collision, and then either leaves or takes this step, on 15 sites a nm². It assumes a free way to where the path begins, which may be a ready hole in the layer, so the real chance may be orders of magnitude lower.", "collisions_per_site_and_s_at_10_Pa": [6500.0, 5900.0, 5400.0], "log10_chance_per_collision_if_the_way_in_is_free": {"rev-vdW-DF2": [-7.0, -6.4, -6.0], "r²SCAN+rVV10": [-5.5, -5.2, -5.0], "optB88-vdW": [-7.8, -7.1, -6.6], "RPBE": [-25.1, -21.4, -18.8], "range": [19.6, 16.2, 13.8], "range_without_RPBE": [2.3, 1.9, 1.6]}}}, "in_rev-vdW-DF2": {"apart": {"CH3CH2I*": "I to 1 Ru", "CH2CH2I*": "C to 1 Ru; I to 2 Ru", "H*": "H to 3 Ru"}, "along_the_path": {"before": {"eV_against_the_top_on_the_structures_mesh": -0.78, "parting_C1–H4_Å": 1.11, "bonded": "I to 1 Ru"}, "top": {"eV_against_the_top_on_the_structures_mesh": 0.0, "parting_C1–H4_Å": 1.61, "bonded": "C to 1 Ru; H to 2 Ru; I to 1 Ru"}, "after": {"eV_against_the_top_on_the_structures_mesh": -0.31, "parting_C1–H4_Å": 2.21, "bonded": "C to 1 Ru; H to 3 Ru; I to 1 Ru"}}, "at_the_top": {"bonds_to_the_slab_Å": {"C1–Ru(s)": [2.36], "H4–Ru(s)": [1.74, 1.95], "I8–Ru(s)": [2.68]}, "own_bonds_Å": {"C1–H2": 1.1, "C1–H3": 1.09, "C1–C5": 1.49, "C5–H6": 1.1, "C5–H7": 1.1, "C5–I8": 2.24}, "bader_charge_e": -0.13, "bader_charges_e": {"C1": -0.16, "H2": 0.03, "H3": 0.03, "H4": -0.06, "C5": -0.12, "H6": 0.03, "H7": 0.04, "I8": 0.09}, "work_function_eV": {"the_layer_alone": 4.36, "with_it": 4.04}, "wavenumbers_cm-1": "792i 56 62 106 129 231 260 270 334 469 705 803 946 1014 1051 1104 1195 1379 1405 1525 2973 2978 3036 3056", "to_the_nearest_spectators_Å": ["H3–I(l) 2.68", "H2–I(l) 2.88", "I8–I(l) 3.75"], "structure_Å": "C1 0.00 0.00 2.40; H2 -1.05 0.23 2.63; H3 0.57 0.93 2.42; H4 -0.54 -0.99 1.25; C5 0.51 -0.98 3.41; H6 -0.24 -1.72 3.72; H7 0.98 -0.51 4.28; I8 2.18 -2.28 2.67; Ru(s) 0.34 -0.06 0.07; Ru(s) -1.00 -2.44 0.03; Ru(s) 1.74 -2.41 0.02; I(l) 3.16 1.60 2.25; I(l) -3.85 0.80 2.24; I(l) -1.06 -4.10 2.24"}}, "notes": ["On the clean face, the saddle's mode hardly changes the reacting C–H distance, so it's mainly another motion, such as a turn, a slide or an approach to the slab.", "In RPBE the reactant lies above the free molecule at this structure, so barriers and rates from that state mean little there."], "doubts": ["Some of these results are doubtful; see the notes after them."], "notes_on_the_results": {"doubts": ["In rev-vdW-DF2 1 of 5 starts of CH2CH2I* didn't stay as they were. The lowest of those became C2H4* + I*, 0.77 eV below the given state, which may be short-lived."]}, "run_times": ["a search for a fragment's layers with the learned potential PET-MAD (74 atoms): 681 s on 16 vCPUs (AMD EPYC).", "anneals by molecular dynamics, and relaxations with a learned potential, and not DFT (69 atoms): 105 s on one shared H100.", "relaxations with a learned potential, and not DFT (69 atoms): 1 s on one shared H100.", "rev-vdW-DF2 relaxation of a slab in our DFT code, 4 runs (69 atoms): 34 to 53 s each on 16 vCPUs (AMD EPYC).", "rev-vdW-DF2 single point on a slab in our DFT code, with a search for lower electronic states, 4 runs (69 to 77 atoms): 26 to 603 s each on 16 vCPUs (AMD EPYC, Intel Xeon).", "a search for a fragment's poses with the learned potential PET-MAD (72 atoms): 176 s on 16 vCPUs (AMD EPYC).", "a search for a step's saddles with the learned potential PET-MAD, 2 runs (72 to 77 atoms): 587 to 1,942 s each on 16 vCPUs (AMD EPYC).", "a search for a fragment's poses among spectators with the learned potential PET-MAD (77 atoms): 353 s on 16 vCPUs (Intel Xeon).", "rev-vdW-DF2 search for a saddle and its ends in our DFT code, with the learned potential PET-MAD choosing the steps (77 atoms): 1,269 s on 16 vCPUs (AMD EPYC).", "r²SCAN+rVV10 single point on a slab in our DFT code, with a search for lower electronic states, 2 runs (69 to 77 atoms): 163 to 181 s each on 16 vCPUs (AMD EPYC).", "optB88-vdW single point on a slab in our DFT code, with a search for lower electronic states, 2 runs (69 to 77 atoms): 63 to 98 s each on 16 vCPUs (Intel Xeon).", "RPBE single point on a slab in our DFT code, with a search for lower electronic states, 2 runs (69 to 77 atoms): 62 to 91 s each on 16 vCPUs (AMD EPYC, Intel Xeon).", "rev-vdW-DF2 force constants of an adsorbate by finite differences in our DFT code, 2 runs (77 atoms): 347 to 406 s each on 16 vCPUs (AMD EPYC)."]}